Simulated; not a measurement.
{"formula": "Y4Mg5Zr", "space_group": "P4/mmm", "property": "Bader charges", "method": {"name": "r²SCAN, with Bader's analysis of an all-electron density by linearised augmented plane waves (LAPW), on the structure that was relaxed by PAW", "program": "The DFT code, after a first analysis in the DFT code", "known_error": "LAPW is used since a first analysis by PAW showed a very flat density between the atoms. There a small change of the density can create, remove or multiply the electrons outside the atoms, and the DFT code warns that even a small error or strain can change an atom's charge by over 1 e. We give no figure for LAPW's own error, and these values are for one functional, one volume and one k-mesh, and for its default basis. A larger basis can still change or remove a faint maximum."}, "notes": ["Sites are numbered by element in the order of the structure's list, and are given only where an element's atoms differ by 0.05 e or more.", "A Bader charge is not an oxidation state: in a salt it's usually smaller, and in an alloy it also counts how the atoms share the space.", "Our own script averages the atoms' charges, and gives any maximum of the density on a bond between two like atoms of a non-metal or metalloid to those atoms.", "Electrons between the atoms, as in an electride, count as an atom's unless the density has a maximum there.", "The remaining notes are on the crystal's structure and ground state.", "r²SCAN can give a metal moments that are too large, or that the real one lacks, and can choose the wrong order."], "caution": "The crystal's structure or ground state is in some doubt; see the notes after the results.", "structure": {"cell": {"a": 3.758, "c": 18.806}, "sites": [["Y", "2g", 0, 0, 0.1042], ["Y", "2g", 0, 0, 0.3123], ["Mg", "1c", 0.5, 0.5, 0], ["Mg", "2h", 0.5, 0.5, 0.2079], ["Mg", "2h", 0.5, 0.5, 0.4134], ["Zr", "1b", 0, 0, 0.5]], "relaxed_in": "r²SCAN", "starting_structure": "a calculated one from the Alexandria database"}, "values": {"mean_charges_e": {"Y": 1.0, "Mg": -0.43, "Zr": -1.7}, "charges_of_unlike_sites_e": {"Mg1": -0.98, "Mg2": -1.0, "Mg3": 0.43}, "mean_basin_volumes_Å3": {"Y": 23.5, "Mg": 25.4, "Zr": 42.8}, "electrons_outside_the_atoms_per_formula_unit": 0.18}, "ground_state": {"method": "r²SCAN", "program": "dft", "energy_above_hull_meV_per_atom": 39, "magnetic_order": "ferrimagnetic", "kind_of_order_is_decided_in_this_method": false}, "notes_on_the_results": {"notes": ["The density has maxima away from the nuclei, whose 0.18 electrons per formula unit belong to no atom.", "Those maxima are faint: on the way to a nearby nucleus the density falls by at most 0.14%. The charges of a formula unit's atoms add up to the electrons outside the atoms, and so depend on them too.", "No other run in this record confirms LAPW's figures.", "The LAPW run was spin-polarised, and its cell of 20 atoms ended with an absolute magnetisation of 4.35 μB, for the first analysis's 4.31.", "The remaining notes are on the crystal's structure and ground state.", "The magnetic order is undecided, since the lowest states are too close to rank with confidence.", "In its magnetic order, a distortion strains the crystal by up to 0.2%, which is averaged out in the structure that is given."]}, "run_times": {"this_property": ["r²SCAN single point with Bader charges (20 atoms, 400 k-points, spin-polarised): 4.0 min on 16 vCPUs (AMD EPYC).", "r²SCAN all-electron LAPW single point with Bader charges (20 atoms, 400 k-points, spin-polarised): 8.0 min on 16 vCPUs (Intel Xeon).", "Together these used 3.2 vCPU-hours."]}}